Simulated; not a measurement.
{"guest": "Cl", "face": "Ru(10-10)", "about": "Cl in place of Ru, from the face inwards. That bears on whether it gathers at the face of a growing film of Ru, or is buried in it.", "method": "Plane-wave PAW DFT in VASP 6.6.1, with its usual datasets at 450 eV. rev-vdW-DF2 made the structures, from the proposals of the learned potential PET-MAD. RPBE, BEEF-vdW and r²SCAN+rVV10 are single points on those, with all lengths scaled to each one's own lattice. The face is an ideal one, in a small cell with no other defect, and energies are electronic unless they say otherwise. The slab is Ru60, 10.0 Å thick with its lowest 18 atoms held, in a cell of 0.69 nm² by 23.7 Å. Its k-mesh is 3×3 for structures and 4×4 shifted for energies, which are extrapolated from a Gaussian smearing of 0.2 eV, and have a dipole correction. The slab's runs have no spin, and each state was tested for a magnet from one start in rev-vdW-DF2. Against rev-vdW-DF2's, lengths are +0.9% in RPBE, +0.8% in BEEF-vdW, -0.3% in r²SCAN+rVV10. The guest is counted from HCl less ½ H2, in the gas, and the atom that it replaces from solid Ru.", "search": "One Ru atom was replaced in each of 4 of its planes. At each site, PET-MAD relaxed 32 starts up to 1.5 Å off the site, and DFT the lowest one or two that stayed within 2.4 Å of it and left the other atoms on theirs. Any structure in which whole planes of the film had slid was set aside, even if lower, since these values are for the unfaulted film. The guest may be lower between the atoms, on top of the face, or where a neighbour has filled the site, none of which is sought here, and nor is any barrier.", "known_errors": ["Our check against measurements, mostly quoted ones, had only lone atoms in pure metals, with no halogen and only two on a lattice site. It added the interstitials' zero-point energies. For the deepest H's energy against the enthalpy of solution in the bulk, in 14 cases (H), rev-vdW-DF2 was off by a mean 0.11 eV (24% of their mean size), and by 21% in the changes between them, which met our mark. The first figure is 42% in RPBE, 52% in BEEF-vdW and 23% in r²SCAN+rVV10. For the face's state against the deepest, beside the enthalpy of segregation, in 15 cases (C, S, Si and H), rev-vdW-DF2 was off by a mean 0.29 eV (23% of their mean size), and by 56% in the changes between them, which missed our mark. The first figure is 25% in RPBE, 25% in BEEF-vdW and 30% in r²SCAN+rVV10. Those on a lattice site were off by 0.70 eV (50%) and 0.75 eV (79%), against measurements that we had marked beforehand as weak.", "In random samples, the differences between a case's states and tops moved by a mean 0.01 eV (1% of their mean size) and at most 0.10 eV, in 174 cases, with two more k-points each way in rev-vdW-DF2. Lone atoms' formation energies then moved by a mean 0.01 eV (1% of their mean size) and at most 0.14 eV, in 171 cases. The Bader charges' grid wasn't tested.", "Our DFT code, a second code with its own datasets, differed on the energies between states and tops by a mean 0.02 eV (1% of their mean size) and at most 0.14 eV, in 122 cases, and in r²SCAN+rVV10 by a mean 0.02 eV (1% of their mean size) and at most 0.15 eV, in 122 cases. It didn't repeat the formation energies.", "On lattice sites, a larger slab moved those differences in rev-vdW-DF2 by a mean 0.11 eV (13% of their mean size) and at most 0.53 eV, in 18 cases, and the formation energies by a mean 0.09 eV (5% of their mean size) and at most 0.59 eV, in 20 cases.", "Between the atoms, a larger slab moved those differences in rev-vdW-DF2 by a mean 0.08 eV (4% of their mean size) and at most 0.37 eV, in 9 cases, and the formation energies by a mean 0.05 eV (4% of their mean size) and at most 0.20 eV, in 9 cases.", "With three times the starts, on the same potential, 1 of 119 states and 1 of 15 tops were new or over 0.05 eV lower."], "sites": [{"site_under_the_outermost_atoms_Å": 0.0, "the_guest_lies": "beside or over the vacancy, rather than in it", "formation_energy_eV": {"rev-vdW-DF2": -0.56, "RPBE": -0.12, "BEEF-vdW": -0.44, "r²SCAN+rVV10": -0.6, "range": "0.48 eV, 112% of their mean size", "signs": "agree"}, "energy_over_that_at_4.6_Å_eV": {"rev-vdW-DF2": -4.91, "RPBE": -5.03, "BEEF-vdW": -4.99, "r²SCAN+rVV10": -5.24, "range": "0.33 eV, 7% of their mean size", "signs": "agree"}, "in_rev-vdW-DF2": {"move_off_the_site_Å": 2.13, "height_over_the_clean_face's_outermost_atoms_Å": 1.45, "nearest_neighbours_Å": {"Ru": [2.34, 2.43]}, "bader_charge_e": -0.44, "largest_move_of_a_film_atom_Å": 0.12, "it_and_its_neighbours_Å": "Cl 0.00 0.00 1.45; Ru 1.58 -1.00 0.04; Ru 0.06 1.17 -0.68"}}, {"site_under_the_outermost_atoms_Å": 0.7, "the_guest_lies": "beside or over the vacancy, rather than in it", "formation_energy_eV": {"rev-vdW-DF2": -0.19, "RPBE": 0.25, "BEEF-vdW": -0.08, "r²SCAN+rVV10": -0.29, "range": "0.54 eV, 267% of their mean size", "signs": "differ"}, "energy_over_that_at_4.6_Å_eV": {"rev-vdW-DF2": -4.54, "RPBE": -4.66, "BEEF-vdW": -4.64, "r²SCAN+rVV10": -4.93, "range": "0.39 eV, 8% of their mean size", "signs": "agree"}, "in_rev-vdW-DF2": {"move_off_the_site_Å": 1.93, "height_over_the_clean_face's_outermost_atoms_Å": 1.18, "nearest_neighbours_Å": {"Ru": [2.43, 2.43]}, "bader_charge_e": -0.48, "largest_move_of_a_film_atom_Å": 0.06, "it_and_its_neighbours_Å": "Cl 0.00 0.00 1.18; Ru -1.36 1.62 -0.02; Ru 1.36 1.62 -0.01"}}, {"site_under_the_outermost_atoms_Å": 3.0, "the_guest_lies": "in the site", "formation_energy_eV": {"rev-vdW-DF2": 4.37, "RPBE": 4.94, "BEEF-vdW": 4.56, "r²SCAN+rVV10": 4.66, "range": "0.57 eV, 12% of their mean size", "signs": "agree"}, "energy_over_that_at_4.6_Å_eV": {"rev-vdW-DF2": 0.02, "RPBE": 0.03, "BEEF-vdW": 0.01, "r²SCAN+rVV10": 0.02, "range": "0.02 eV, of values near zero", "signs": "too near zero to tell"}, "in_rev-vdW-DF2": {"move_off_the_site_Å": 0.51, "height_over_the_clean_face's_outermost_atoms_Å": -3.51, "nearest_neighbours_Å": {"Ru": [2.37, 2.37, 2.43, 2.43, 2.8, 2.83, 2.88, 2.88]}, "bader_charge_e": -0.43, "largest_move_of_a_film_atom_Å": 0.08, "it_and_its_neighbours_Å": "Cl 0.00 0.00 -3.51; Ru 1.41 0.00 -5.41; Ru -1.43 0.00 -5.41; Ru -0.01 -2.17 -4.59; Ru -0.01 2.17 -4.59; Ru 2.75 0.00 -2.95; Ru -2.77 0.00 -2.95; Ru 1.35 -2.16 -2.18; Ru 1.35 2.17 -2.18"}}, {"site_under_the_outermost_atoms_Å": 4.6, "the_guest_lies": "in the site", "formation_energy_eV": {"rev-vdW-DF2": 4.35, "RPBE": 4.91, "BEEF-vdW": 4.55, "r²SCAN+rVV10": 4.64, "range": "0.56 eV, 12% of their mean size", "signs": "agree"}, "in_rev-vdW-DF2": {"move_off_the_site_Å": 0.52, "height_over_the_clean_face's_outermost_atoms_Å": -4.56, "nearest_neighbours_Å": {"Ru": [2.32, 2.32, 2.34]}, "bader_charge_e": -0.42, "largest_move_of_a_film_atom_Å": 0.1, "it_and_its_neighbours_Å": "Cl 0.00 0.00 -4.56; Ru 1.41 1.64 -5.39; Ru -1.41 1.65 -5.39; Ru 0.00 1.64 -2.90"}}], "doubts": ["Some of these results are doubtful; see the notes after them."], "notes_on_the_results": {"doubts": ["The state at 0.0 Å isn't the lowest that was found. A structure with the guest over 2.4 Å from the site lies 0.10 eV lower, in rev-vdW-DF2 on the structures' mesh, and such structures weren't sought for themselves."]}, "run_times": ["rev-vdW-DF2 single points on a crystal at several volumes in VASP (2 atoms): 370 s on 16 vCPUs (AMD EPYC).", "RPBE single points on a crystal at several volumes in VASP (2 atoms): 45 s on 16 vCPUs (AMD EPYC).", "BEEF-vdW single points on a crystal at several volumes in VASP (2 atoms): 384 s on 16 vCPUs (AMD EPYC).", "r²SCAN+rVV10 single points on a crystal at several volumes in VASP (2 atoms): 132 s on 16 vCPUs (AMD EPYC).", "a search with the learned potential PET-MAD, 5 runs (60 atoms): 47 to 75 s each on 16 vCPUs (AMD EPYC, Intel Xeon).", "rev-vdW-DF2 relaxation of a slab in VASP, with the learned potential PET-MAD choosing the steps, 10 runs (60 atoms): 853 to 1,786 s each on 16 vCPUs (AMD EPYC, Intel Xeon).", "rev-vdW-DF2 single point on a slab in VASP, with Bader's charges by critic2, 7 runs (60 atoms): 852 to 1,452 s each on 16 vCPUs (AMD EPYC, Intel Xeon).", "RPBE, BEEF-vdW and r²SCAN+rVV10 single points on a slab in VASP, 5 runs (60 atoms): 2,669 to 5,690 s each on 16 vCPUs (AMD EPYC, Intel Xeon).", "rev-vdW-DF2 test for spin in VASP, 5 runs (60 atoms): 1,815 to 4,430 s each on 16 vCPUs (AMD EPYC, Intel Xeon).", "rev-vdW-DF2 relaxation of a molecule, and its single points in four functionals, in VASP, 2 runs (2 atoms): 132 to 182 s each on 16 vCPUs (AMD EPYC)."]}